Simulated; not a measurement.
{"formula": "La3AgSn3", "space_group": "C2/m", "property": "Bader charges", "method": {"name": "r²SCAN, with Bader's analysis of the density", "program": "our DFT code", "known_error": "In our tests on over 100 crystals, our DFT code's and VASP's mean charges of an element differed by 0.01 e in the median, and by about 0.3 e at most, in perchlorates, where our DFT code's match a calculation with all the electrons."}, "notes": ["Sites are numbered by element in the order of the structure's list, and are given only where an element's atoms differ by 0.05 e or more.", "A Bader charge is not an oxidation state: in a salt it's usually smaller, and in an alloy it also counts how the atoms share the space.", "Our own script averages the atoms' charges, and gives any maximum of the density on a bond between two like atoms of a non-metal or metalloid to those atoms.", "Electrons between the atoms, as in an electride, count as an atom's unless the density has a maximum there.", "The values leave out spin–orbit coupling."], "structure": {"cell": {"a": 11.848, "b": 4.803, "c": 15.598, "beta": 110.05}, "sites": [["La", "4i", 0.0394, 0, 0.3846], ["La", "4i", 0.0968, 0, 0.9223], ["La", "4i", 0.2432, 0, 0.2259], ["Ag", "4i", 0.2588, 0, 0.6053], ["Sn", "4i", 0.3668, 0, 0.4529], ["Sn", "4i", 0.3733, 0, 0.9239], ["Sn", "4i", 0.4679, 0, 0.7666]], "relaxed_in": "r²SCAN", "starting_structure": "a calculated one from the Alexandria database"}, "values": {"mean_charges_e": {"La": 1.36, "Ag": -0.65, "Sn": -1.14}, "charges_of_unlike_sites_e": {"La1": 1.42, "La2": 1.3, "La3": 1.34, "Sn1": -0.74, "Sn2": -1.39, "Sn3": -1.29}, "mean_basin_volumes_Å3": {"La": 26.1, "Ag": 24.7, "Sn": 35.1}}, "ground_state": {"method": "r²SCAN", "program": "our DFT code", "energy_above_hull_meV_per_atom": 27, "magnetic_order": "none"}, "run_times": {"this_property": ["Our DFT code, r²SCAN single point with Bader charges (14 atoms, 240 k-points): 60 s on 16 vCPUs (Intel Xeon)."]}}